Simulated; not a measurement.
{"formula": "C12H20", "space_group": "P-1", "property": "Bader charges", "method": {"name": "r²SCAN+rVV10, with Bader's analysis of the density", "program": "our DFT code", "known_error": "In our tests on over 100 crystals, our DFT code's and VASP's mean charges of an element differed by 0.01 e in the median, and by about 0.3 e at most, in perchlorates, where our DFT code's match a calculation with all the electrons."}, "notes": ["Sites are numbered by element in the order of the structure's list, and are given only where an element's atoms differ by 0.05 e or more.", "A Bader charge is not an oxidation state: in a salt it's usually smaller, and in an alloy it also counts how the atoms share the space.", "Our own script averages the atoms' charges, and gives any maximum of the density on a bond between two like atoms of a non-metal or metalloid to those atoms.", "The remaining notes are on the crystal's structure and ground state.", "In a crystal of molecules, the gap in r²SCAN+rVV10 was typically 35 to 45% narrower than by G₀W₀ in our tests."], "structure": {"cell": {"a": 5.114, "b": 6.048, "c": 8.229, "alpha": 71.07, "beta": 76, "gamma": 74.88}, "sites": [["C", "2i", 0.0059, 0.416, 0.2872], ["C", "2i", 0.0316, 0.4493, 0.5807], ["C", "2i", 0.1486, 0.1876, 0.6514], ["C", "2i", 0.2583, 0.5427, 0.7848], ["C", "2i", 0.3673, 0.2779, 0.8599], ["C", "2i", 0.4134, 0.147, 0.7224], ["H", "2i", -0.0037, 0.1087, 0.76], ["H", "2i", 0.0794, 0.2255, 0.3393], ["H", "2i", 0.165, 0.4791, 0.1771], ["H", "2i", 0.1866, 0.0896, 0.5551], ["H", "2i", 0.2184, 0.6383, 0.8835], ["H", "2i", 0.2182, 0.2036, 0.9725], ["H", "2i", 0.4156, 0.6182, 0.6796], ["H", "2i", 0.426, 0.7875, 0.3849], ["H", "2i", 0.4421, 0.7502, 0.0912], ["H", "2i", 0.4864, 0.9559, 0.7763]], "relaxed_in": "r²SCAN+rVV10", "starting_structure": "a measured one from the Crystallography Open Database"}, "values": {"mean_charges_e": {"C": 0.01, "H": -0.01}, "charges_of_unlike_sites_e": {"C1": 0.02, "C2": -0.05, "C3": 0.02, "C4": 0.02, "C5": 0.03, "C6": 0.02}, "mean_basin_volumes_Å3": {"C": 8.4, "H": 6.4}}, "ground_state": {"method": "r²SCAN+rVV10", "program": "our DFT code", "energy_above_hull_meV_per_atom": 68, "magnetic_order": "none"}, "notes_on_the_results": {"notes": ["The remaining notes are on the crystal's structure and ground state.", "Its volume ends 6% smaller than in the measured structure from which it began. The calculation leaves out thermal and zero-point expansion."]}, "run_times": {"this_property": ["Our DFT code, r²SCAN+rVV10 single point with Bader charges (32 atoms, 168 k-points): 12 s on 16 vCPUs (AMD EPYC)."]}}